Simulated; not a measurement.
{"material": "amorphous SiO₂/largely crystalline HfO₂ with an oxide layer of Hg, at 10.9×10¹⁴ cations/cm²", "family": "thinner and thicker dipole layers between amorphous silica and largely crystalline hafnia", "design": {"dopant": "Hg", "codopant": null, "share": 50, "cations": 12}, "added_cations_1e14_per_cm2": {"Hg": 10.88}, "method": "Learned potentials made this structure. NEP89 quenched the two films, and PET-MAD relaxed them, and then, with every mass set to 25 u, melted the middle of the stack at 5000 K, held it at 3200 K for 4.5 ps, cooled it to 1400 K in 9 ps and then to 100 K, and relaxed it. r²SCAN at 500 eV (PAW, Γ point, dipole correction) then relaxed it for up to 12 steps, towards 0.12 eV/Å. Atoms tagged 0 stayed where the potentials put them, and those tagged 2 moved as one body. The undoped stacks' and crystalline oxides' values were calculated beforehand in the DFT code, with the same PAW files. A threshold shift is the vacuum step of a blank, which is the same stack with a layer of HfO₂, less this stack's. The blank's layer has as many cations as this one. What HSE06 adds to the blank is taken from a blank with eight. No cell was tested for whether bonds still join the silica to the hafnia.", "check_against_measurements": "At this dose the method failed its check. With La, Al and Y, mean shifts from the blank were 0.37 V off, where predicting no shift gives 0.29, though the three came out in the measured order. From the stack with no layer, which wasn't the check's zero, they were 0.20 V off. The measured values were interpolated or scaled from other doses, and the other elements and quantities are unchecked at this one. No measured shift was compared for Hg.", "limits": "There is no silicon channel, gate metal or fixed charge, and the layer was put at the interface by hand. The potentials have no explicit long-range electrostatics. PET-MAD's energies favour large dipoles more than r²SCAN's do, so it probably exaggerates differences between layers. The slab's free faces can set its gap. The melt's height is fixed by an assumed volume for each oxide, which the added thickness mostly repeats.", "note": "This is one small glass. Its step scatters from glass to glass by 0.6 to 1.2 V, depending on the layer, so only the mean of many is a prediction. A state's shares are as the DFT code divides it among the atoms, and another division would give other shares.", "zero_of_the_shifts": "The blank only adds HfO₂ to HfO₂, which should shift nothing, yet its vacuum step lies 0.41 ± 0.05 V from that of the stack with no layer, for an unknown cause. So the zero of these shifts is unsure by about that much, and those from the blank were mostly more negative than the measured ones.", "r2SCAN": {"vacuum_step_hafnia_less_silica_eV": 0.06, "slab_gap_eV": 0.858, "highest_filled_state_shares": {"O": 0.95, "Si": 0.0, "Hf": 0.05, "Hg": 0.0}, "lowest_empty_state_shares": {"O": 0.45, "Si": 0.01, "Hf": 0.0, "Hg": 0.53}, "threshold_shift_V": -1.983, "largest_force_left_eV_per_angstrom": 0.066, "dopants": {"Hg": {"effective_coordination_number": 2.2, "oxygen_bond_angstrom": 2.076, "share_of_its_oxygens_on_Si": 0.52, "share_of_its_oxygens_on_Hf": 0.48}}, "Si_O_Si_bridges": 41, "oxygens_on_one_Si": 14, "O_O_bonds": 1}, "structure_from_the_learned_potentials": {"cell_angstrom": [10.5, 10.5, 30.0], "elements": "O O O O O O Si O Si Si Si O O O O O Si Si Si O O O O O O Si Si Si O O O Si O O O O Si O O O O Si O O O O Si Si O O Si Si O O Si O O O O O Si Si Si Si O O O Si O O O Si O O Hf O O Hf Hf Hf O O O Hf O O O O Hf O O O Hf O O Hf O O O O Hf O Hf O O Hf O O O O O O Hf Hf Hf O Hf Hf O O O Hf Hf O Hf O O O Hf O Hf O O O O O O O O Hf Hf O O Hf O Hg Hg Hg O Hg O O Hg O O Hg O O Hg O O Hg Hg Hg O Hg O Hg", "tags": "010001100100101110101101100111011110100001101111011100001100000110101010222211121121122122122121222111221222211122111111122211121211212121222211111111111111111111111111", "positions_angstrom": [[2.609, 7.785, 8.118], [7.34, 5.591, 11.717], [5.663, 5.964, 8.335], [4.306, 8.141, 6.17], [8.296, 1.01, 6.006], [8.478, 7.955, 11.929], [9.32, 2.607, 11.127], [8.242, 5.737, 7.33], [5.286, 4.387, 8.269], [5.499, 6.269, 16.63], [10.488, 8.053, 6.284], [6.395, 3.799, 7.259], [6.417, 2.512, 15.232], [2.153, 3.563, 5.55], [5.271, 3.71, 9.765], [1.048, 9.766, 9.486], [0.949, 5.89, 10.964], [8.825, 5.439, 5.844], [1.268, 8.204, 8.96], [3.838, 4.085, 7.607], [4.378, 1.307, 9.572], [9.832, 5.86, 11.064], [0.274, 1.742, 5.84], [7.854, 2.995, 11.66], [5.571, 1.697, 11.772], [6.728, 1.001, 6.337], [0.624, 3.317, 6.084], [4.63, 2.493, 10.687], [7.85, 6.96, 9.563], [9.618, 1.012, 10.612], [6.477, 1.127, 7.964], [5.564, 0.346, 9.057], [5.819, 5.093, 15.548], [6.436, 10.283, 10.32], [7.775, 4.289, 13.953], [6.797, 8.0, 7.354], [0.669, 3.48, 9.208], [1.538, 8.068, 5.766], [9.853, 0.628, 8.034], [2.889, 5.972, 6.095], [6.051, 10.086, 5.913], [9.502, 3.744, 17.298], [1.228, 1.94, 9.434], [4.785, 4.361, 5.19], [5.466, 4.107, 12.573], [1.428, 4.689, 9.959], [7.03, 3.984, 15.386], [0.205, 0.658, 9.39], [9.567, 6.902, 5.546], [9.643, 3.44, 9.782], [6.201, 0.206, 11.892], [8.392, 6.596, 11.039], [9.976, 4.324, 5.514], [4.895, 9.647, 8.234], [7.15, 6.618, 8.147], [6.222, 2.207, 5.353], [9.181, 2.86, 18.628], [1.309, 7.334, 10.307], [7.487, 4.775, 5.081], [0.604, 3.731, 7.638], [3.409, 4.463, 6.073], [5.507, 8.925, 6.916], [6.265, 3.812, 5.639], [7.052, 4.197, 12.471], [3.232, 2.843, 11.429], [0.049, 7.833, 7.936], [10.308, 2.706, 16.288], [2.859, 7.511, 6.534], [6.832, 6.406, 17.537], [9.984, 9.557, 5.935], [7.47, 0.077, 12.888], [9.77, 0.587, 6.427], [8.892, 3.608, 22.905], [1.899, 8.859, 22.912], [7.143, 10.272, 23.391], [3.643, 1.213, 24.919], [0.023, 7.544, 20.544], [3.635, 0.713, 19.517], [1.93, 3.33, 20.787], [5.394, 2.36, 24.493], [2.161, 2.152, 18.816], [3.612, 10.02, 21.27], [3.648, 8.904, 24.87], [7.54, 8.396, 17.217], [7.306, 2.268, 20.643], [1.896, 6.137, 23.103], [7.145, 6.463, 24.915], [8.34, 7.87, 18.934], [7.144, 5.022, 23.389], [1.895, 3.609, 22.908], [0.165, 2.358, 20.867], [5.397, 3.606, 22.906], [3.644, 10.272, 23.394], [5.338, 7.299, 19.365], [8.894, 8.856, 22.909], [7.064, 6.155, 19.695], [0.146, 6.463, 24.917], [5.393, 0.885, 23.105], [7.145, 1.214, 24.915], [8.888, 10.418, 19.411], [0.322, 5.859, 19.43], [2.042, 4.722, 19.313], [8.893, 2.36, 24.49], [3.646, 3.654, 24.864], [3.71, 4.752, 21.242], [1.897, 7.608, 24.495], [1.895, 0.886, 23.104], [0.144, 1.214, 24.917], [3.646, 6.461, 24.915], [3.642, 2.192, 20.959], [7.162, 7.531, 21.155], [2.313, 4.001, 15.087], [0.144, 10.273, 23.393], [3.645, 5.022, 23.389], [8.898, 8.852, 20.75], [5.435, 4.77, 19.321], [5.446, 3.346, 20.716], [3.719, 6.022, 19.545], [7.057, 10.288, 17.436], [8.896, 8.186, 15.829], [5.346, 1.961, 19.066], [5.395, 7.609, 24.491], [1.895, 2.359, 24.493], [0.144, 8.905, 24.868], [5.304, 8.619, 20.859], [0.157, 9.903, 21.347], [7.082, 4.724, 21.284], [8.894, 0.884, 23.102], [1.776, 8.707, 20.725], [5.393, 8.857, 22.906], [6.964, 0.629, 19.381], [7.051, 10.051, 21.183], [5.395, 6.134, 23.1], [0.278, 4.827, 21.218], [7.142, 8.905, 24.865], [1.659, 5.704, 12.394], [7.145, 3.656, 24.867], [4.057, 6.085, 17.301], [0.142, 3.656, 24.864], [0.144, 5.024, 23.39], [8.895, 7.609, 24.494], [8.895, 6.136, 23.103], [2.017, 9.974, 19.224], [8.957, 3.475, 20.705], [10.459, 5.047, 17.541], [9.495, 0.052, 12.93], [0.22, 0.921, 18.983], [2.011, 9.384, 15.099], [1.015, 10.489, 13.267], [3.924, 3.95, 13.869], [3.459, 7.479, 20.969], [10.426, 2.853, 12.293], [1.936, 7.106, 16.756], [3.751, 0.228, 17.171], [5.005, 9.766, 12.568], [8.65, 7.894, 13.906], [1.933, 7.191, 18.88], [8.868, 5.219, 19.581], [5.35, 8.785, 14.225], [5.27, 9.952, 19.343], [5.727, 7.806, 15.93], [2.154, 1.36, 12.254], [2.3, 3.154, 16.981], [1.723, 6.755, 14.139], [2.603, 0.553, 16.319], [10.341, 2.958, 14.309], [8.117, 4.169, 16.546], [5.289, 1.362, 16.402]]}, "structure_after_r2SCAN": {"cell_angstrom": [10.5, 10.5, 30.0], "elements": "O O O O O O Si O Si Si Si O O O O O Si Si Si O O O O O O Si Si Si O O O Si O O O O Si O O O O Si O O O O Si Si O O Si Si O O Si O O O O O Si Si Si Si O O O Si O O O Si O O Hf O O Hf Hf Hf O O O Hf O O O O Hf O O O Hf O O Hf O O O O Hf O Hf O O Hf O O O O O O Hf Hf Hf O Hf Hf O O O Hf Hf O Hf O O O Hf O Hf O O O O O O O O Hf Hf O O Hf O Hg Hg Hg O Hg O O Hg O O Hg O O Hg O O Hg Hg Hg O Hg O Hg", "tags": "010001100100101110101101100111011110100001101111011100001100000110101010222211121121122122122121222111221222211122111111122211121211212121222211111111111111111111111111", "positions_angstrom": [[2.609, 7.785, 8.118], [7.316, 5.452, 11.443], [5.663, 5.964, 8.335], [4.306, 8.141, 6.17], [8.296, 1.01, 6.006], [8.348, 7.862, 11.94], [9.319, 2.573, 11.074], [8.242, 5.737, 7.33], [5.286, 4.387, 8.269], [5.625, 6.264, 16.511], [10.488, 8.053, 6.284], [6.395, 3.799, 7.259], [6.771, 2.491, 15.107], [2.153, 3.563, 5.55], [5.265, 3.695, 9.756], [1.063, 9.759, 9.476], [0.949, 5.882, 10.959], [8.825, 5.439, 5.844], [1.27, 8.197, 8.958], [3.838, 4.085, 7.607], [4.363, 1.298, 9.56], [9.833, 5.868, 11.065], [0.274, 1.742, 5.84], [7.854, 2.887, 11.655], [5.528, 1.674, 11.773], [6.728, 1.001, 6.337], [0.624, 3.317, 6.084], [4.614, 2.482, 10.674], [7.893, 7.019, 9.516], [9.63, 0.978, 10.61], [6.477, 1.127, 7.964], [5.561, 0.35, 9.046], [5.908, 5.018, 15.485], [6.452, 10.304, 10.296], [7.843, 4.432, 13.796], [6.797, 8.0, 7.354], [0.648, 3.47, 9.202], [1.538, 8.068, 5.766], [9.853, 0.628, 8.034], [2.889, 5.972, 6.095], [6.051, 10.086, 5.913], [9.696, 3.878, 17.137], [1.22, 1.936, 9.436], [4.785, 4.361, 5.19], [5.492, 4.069, 12.511], [1.402, 4.676, 9.951], [7.203, 4.024, 15.261], [0.211, 0.641, 9.383], [9.567, 6.902, 5.546], [9.602, 3.411, 9.724], [6.149, 0.181, 11.86], [8.376, 6.557, 10.979], [9.976, 4.324, 5.514], [4.895, 9.647, 8.234], [7.15, 6.618, 8.147], [6.222, 2.207, 5.353], [9.404, 2.966, 18.438], [1.308, 7.327, 10.303], [7.487, 4.775, 5.081], [0.604, 3.731, 7.638], [3.409, 4.463, 6.073], [5.507, 8.925, 6.916], [6.265, 3.812, 5.639], [7.076, 4.164, 12.366], [3.213, 2.841, 11.411], [0.049, 7.833, 7.936], [10.5, 2.827, 16.127], [2.859, 7.511, 6.534], [6.972, 6.427, 17.381], [9.984, 9.557, 5.935], [7.381, 0.018, 12.899], [9.77, 0.587, 6.427], [9.016, 3.664, 22.716], [2.023, 8.915, 22.723], [7.266, 10.329, 23.201], [3.766, 1.269, 24.73], [0.156, 7.618, 20.37], [3.768, 0.778, 19.318], [2.057, 3.392, 20.62], [5.518, 2.416, 24.304], [2.305, 2.228, 18.604], [3.726, 10.084, 21.06], [3.772, 8.96, 24.681], [7.695, 8.415, 17.068], [7.443, 2.331, 20.394], [2.019, 6.193, 22.913], [7.269, 6.52, 24.725], [8.486, 7.908, 18.764], [7.268, 5.079, 23.2], [2.019, 3.665, 22.718], [0.306, 2.415, 20.671], [5.521, 3.662, 22.717], [3.768, 10.328, 23.204], [5.473, 7.351, 19.184], [9.018, 8.913, 22.719], [7.192, 6.199, 19.552], [0.27, 6.519, 24.727], [5.517, 0.942, 22.915], [7.268, 1.27, 24.726], [8.997, 10.463, 19.19], [0.425, 5.941, 19.289], [2.153, 4.803, 19.141], [9.017, 2.416, 24.301], [3.77, 3.711, 24.675], [3.839, 4.797, 21.054], [2.02, 7.664, 24.305], [2.019, 0.943, 22.915], [0.268, 1.271, 24.728], [3.77, 6.518, 24.726], [3.771, 2.249, 20.753], [7.291, 7.592, 20.977], [2.378, 4.283, 14.997], [0.268, 10.33, 23.204], [3.769, 5.079, 23.199], [9.03, 8.927, 20.575], [5.555, 4.822, 19.137], [5.575, 3.394, 20.528], [3.85, 6.078, 19.412], [7.171, 10.295, 17.21], [9.162, 8.201, 15.749], [5.467, 2.015, 18.825], [5.519, 7.665, 24.301], [2.018, 2.416, 24.303], [0.268, 8.961, 24.679], [5.431, 8.681, 20.674], [0.286, 9.981, 21.131], [7.206, 4.764, 21.09], [9.018, 0.94, 22.913], [1.92, 8.798, 20.556], [5.517, 8.913, 22.716], [7.082, 0.676, 19.181], [7.17, 10.115, 20.975], [5.519, 6.191, 22.911], [0.392, 4.885, 21.032], [7.266, 8.962, 24.676], [1.666, 5.693, 12.378], [7.268, 3.713, 24.677], [4.158, 6.14, 17.136], [0.265, 3.712, 24.674], [0.268, 5.08, 23.2], [9.019, 7.665, 24.304], [9.019, 6.192, 22.913], [2.163, 10.031, 18.997], [9.098, 3.527, 20.53], [10.632, 5.198, 17.336], [9.388, 0.093, 12.991], [0.35, 0.953, 18.809], [1.905, 9.452, 15.024], [0.917, 10.559, 13.258], [3.961, 4.084, 13.789], [3.596, 7.536, 20.808], [10.46, 2.914, 12.174], [2.123, 7.321, 16.701], [3.863, 0.333, 16.871], [4.938, 9.729, 12.458], [8.747, 7.81, 13.877], [2.083, 7.285, 18.752], [8.996, 5.269, 19.386], [5.383, 8.735, 14.087], [5.384, 10.002, 19.132], [5.898, 7.76, 15.739], [2.11, 1.384, 12.24], [2.435, 3.32, 16.86], [1.77, 6.654, 14.186], [2.766, 0.678, 16.003], [10.442, 3.058, 14.174], [8.327, 4.304, 16.356], [5.504, 1.371, 16.18]]}, "run_times": ["melt and quench of 2 cells with the learned potential PET-MAD, 64 runs (168 atoms): 2,185 to 7,542 s each on 4 vCPUs (AMD EPYC, Intel Xeon).", "r²SCAN relaxation, 117 runs (168 atoms): 182 to 1,627 s each on 16 vCPUs (AMD EPYC, Intel Xeon).", "HSE06 single point, 3 runs (168 atoms): 560 to 1,955 s each on 16 vCPUs (AMD EPYC, Intel Xeon)."]}